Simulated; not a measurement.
{"material": "amorphous Zn₀.₉Hf₀.₁O₀.₈N₀.₂ on Ge", "family": "amorphous insulators on silicon, germanium and other cubic channels", "design": {"channel": "Ge", "host": "Zn", "guest": "Hf", "share": 0.1, "nitrogen": 0.2}, "what": "one periodic stack of amorphous Zn₀.₉Hf₀.₁O₀.₈N₀.₂ and Ge(001), with two interfaces", "formula": "Hf9Zn76Ge88N20O80", "method": "A stack is periodic, with two abrupt interfaces on Ge(001), and has no native oxide, interlayer, hydrogen or fixed charge. The insulator has just enough extra anions to take the electrons of the faces' cut bonds. The insulator was melted and quenched between the faces by the learned potential PET-MAD, with every mass set to 25 u, under restraints that keep the channel whole, its back bonds free of anions, the anions apart and the film unpolarised. Then r²SCAN relaxed it for up to about eight steps at one k-point, with the channel's inner planes held, and lined up the two sides by the potentials at their atoms. The insulator's edges are medians over 6 cells of the glass alone, which PET-MAD quenched and r²SCAN relaxed. They are from PBE0 with 1/ε∞ of exact exchange, in one snapshot of PET-MAD's zero-point and 300 K vibrations. The channel's edges are HSE06's at r²SCAN's lattice, with the valence edge raised as spin–orbit coupling raises r²SCAN's. The code is our DFT code, but for the channel's lattice and spin–orbit shift and the glass's ε∞, which are VASP's.", "check_against_measurements": {"summary": "This method failed its check, against internal photoemission from one group on 12 channels and photoemission from seven groups on silicon. Between channels, a change in the insulator's conduction edge over the channel's valence edge was 0.68 eV off (root mean square), where 0.5 was allowed and predicting no change gives 0.70. A change of insulator was 0.69 eV off for electrons, against 0.64, and 0.87 for holes, against 0.92. Without silica, both were about twice as far off as predicting no change. Against internal photoemission, the conduction edges of insulators other than silica lay 0.5 eV too low on silicon, on average, and 0.5 eV too high on germanium. Barriers for holes were 0.7 eV too high on average, and Al₂O₃'s and HfO₂'s on silicon 0.9 to 2.3 eV too high. Nine of the alloy channels weren't compared, SiGe among them. The channel's gap, which the barrier for electrons subtracts, is unchecked, as are the density, the permittivity and the bonds.", "properties": {}}, "caveats": ["The potential feels no long-range field, and it sets where the ions near the interface end up, and so the interface's dipole. Melting eight pairs again in r²SCAN moved their mean barriers by up to 0.7 eV, and the standard errors leave that out.", "A stack has a gap if r²SCAN gives it over 0.3 eV at its one k-point. The others are averaged in, and the mean is unsound if they are the majority.", "By our own rule, a cell is partly crystallised if its cations' strongest Bragg peak is over half a perfect crystal's. Glassy ones have 0.15 to 0.4 of it, and some lie between.", "The hybrid's gaps of these glasses can miss those of real films by about 2 eV either way. Silica's is 9.9 eV against a measured 8.9 (Afanas'ev and Stesmans, 2000)."], "this_stack": {"electron_barrier_ev": 0.535, "hole_barrier_ev": 1.376, "r2scan_gap_at_one_k_point_ev": 0.494}, "mean_of_all_stacks": {"electron_barrier_ev": 0.204, "hole_barrier_ev": 1.706, "percent_with_a_gap": 60.0}, "partly_crystallised": false, "strongest_bragg_peak_of_the_cations": 0.187, "mean_atom_of_the_channel_faces": {"bonds_to_insulator_anions": 1.938, "bonds_to_insulator_cations": 0.188, "bonds_along_the_face": 0.0, "share_with_under_four_bonds": 0.0}, "largest_force_left_ev_angstrom": 0.109, "quench_ps": 15.6, "structure_from_learned_potential": {"lattice_angstrom": [[11.361, 0.0, 0.0], [0.0, 11.361, 0.0], [0.0, 0.0, 35.413]], "sites_fractional": [["Ge", 0.0203, 0.0241, 0.4013], ["Ge", 0.2394, 0.2162, 0.4031], ["Ge", 0.0279, 0.5302, 0.4077], ["Ge", 0.2504, 0.732, 0.3916], ["Ge", 0.5193, 0.0273, 0.407], ["Ge", 0.7372, 0.2342, 0.4025], ["Ge", 0.5085, 0.4998, 0.397], ["Ge", 0.7228, 0.7113, 0.4064], ["Ge", 0.1292, 0.3747, 0.3668], ["Ge", 0.3808, 0.1209, 0.3608], ["Ge", 0.1223, 0.8761, 0.3608], ["Ge", 0.3819, 0.6124, 0.3547], ["Ge", 0.6316, 0.3714, 0.3597], ["Ge", 0.8742, 0.1238, 0.3616], ["Ge", 0.6238, 0.8711, 0.3674], ["Ge", 0.8759, 0.6226, 0.3638], ["Ge", 0.0004, 0.2537, 0.3234], ["Ge", 0.251, 0.9985, 0.3213], ["Ge", 0.9967, 0.7496, 0.3219], ["Ge", 0.2451, 0.4919, 0.3205], ["Ge", 0.501, 0.2505, 0.321], ["Ge", 0.7479, 0.995, 0.3234], ["Ge", 0.5032, 0.7548, 0.3215], ["Ge", 0.7553, 0.4994, 0.3212], ["Ge", 0.125, 0.125, 0.2807], ["Ge", 0.375, 0.375, 0.2807], ["Ge", 0.125, 0.625, 0.2807], ["Ge", 0.375, 0.875, 0.2807], ["Ge", 0.625, 0.125, 0.2807], ["Ge", 0.875, 0.375, 0.2807], ["Ge", 0.625, 0.625, 0.2807], ["Ge", 0.875, 0.875, 0.2807], ["Ge", 0.0, 0.0, 0.2406], ["Ge", 0.25, 0.25, 0.2406], ["Ge", 0.0, 0.5, 0.2406], ["Ge", 0.25, 0.75, 0.2406], ["Ge", 0.5, 0.0, 0.2406], ["Ge", 0.75, 0.25, 0.2406], ["Ge", 0.5, 0.5, 0.2406], ["Ge", 0.75, 0.75, 0.2406], ["Ge", 0.125, 0.375, 0.2005], ["Ge", 0.375, 0.125, 0.2005], ["Ge", 0.125, 0.875, 0.2005], ["Ge", 0.375, 0.625, 0.2005], ["Ge", 0.625, 0.375, 0.2005], ["Ge", 0.875, 0.125, 0.2005], ["Ge", 0.625, 0.875, 0.2005], ["Ge", 0.875, 0.625, 0.2005], ["Ge", 0.0, 0.25, 0.1604], ["Ge", 0.25, 0.0, 0.1604], ["Ge", 0.0, 0.75, 0.1604], ["Ge", 0.25, 0.5, 0.1604], ["Ge", 0.5, 0.25, 0.1604], ["Ge", 0.75, 0.0, 0.1604], ["Ge", 0.5, 0.75, 0.1604], ["Ge", 0.75, 0.5, 0.1604], ["Ge", 0.125, 0.125, 0.1203], ["Ge", 0.375, 0.375, 0.1203], ["Ge", 0.125, 0.625, 0.1203], ["Ge", 0.375, 0.875, 0.1203], ["Ge", 0.625, 0.125, 0.1203], ["Ge", 0.875, 0.375, 0.1203], ["Ge", 0.625, 0.625, 0.1203], ["Ge", 0.875, 0.875, 0.1203], ["Ge", 0.0075, 0.9925, 0.0789], ["Ge", 0.2536, 0.247, 0.0797], ["Ge", 0.005, 0.4923, 0.0815], ["Ge", 0.2567, 0.7445, 0.0767], ["Ge", 0.5083, 0.9927, 0.0802], ["Ge", 0.7499, 0.2503, 0.0808], ["Ge", 0.4996, 0.5003, 0.0769], ["Ge", 0.7561, 0.7443, 0.0792], ["Ge", 0.1226, 0.3656, 0.0404], ["Ge", 0.3861, 0.1232, 0.0421], ["Ge", 0.1353, 0.8729, 0.0353], ["Ge", 0.3773, 0.6165, 0.0317], ["Ge", 0.6303, 0.3743, 0.0384], ["Ge", 0.875, 0.1196, 0.044], ["Ge", 0.6306, 0.8633, 0.0385], ["Ge", 0.8837, 0.6139, 0.0412], ["Ge", 0.9845, 0.2461, 0.0015], ["Ge", 0.2951, 0.9829, 0.9996], ["Ge", 0.0259, 0.715, 0.0011], ["Ge", 0.2217, 0.4953, 0.9956], ["Ge", 0.5281, 0.2244, 0.0002], ["Ge", 0.7393, 0.0148, 0.0028], ["Ge", 0.4987, 0.7652, 0.993], ["Ge", 0.7803, 0.4736, 0.9989], ["Zn", 0.6081, 0.3294, 0.6453], ["O", 0.1321, 0.5872, 0.7897], ["O", 0.414, 0.4638, 0.4911], ["O", 0.0896, 0.035, 0.5308], ["N", 0.4341, 0.5051, 0.811], ["O", 0.7004, 0.9623, 0.6374], ["O", 0.5068, 0.0331, 0.8942], ["O", 0.3535, 0.7925, 0.4228], ["Zn", 0.5841, 0.5104, 0.9349], ["Zn", 0.7869, 0.8061, 0.848], ["Zn", 0.0896, 0.661, 0.4759], ["O", 0.2457, 0.7277, 0.4936], ["O", 0.9398, 0.753, 0.9607], ["O", 0.4228, 0.0018, 0.6237], ["N", 0.0749, 0.2459, 0.5803], ["Zn", 0.1253, 0.0697, 0.9272], ["O", 0.0949, 0.6784, 0.8704], ["O", 0.8794, 0.3581, 0.9834], ["O", 0.246, 0.3855, 0.751], ["Zn", 0.4709, 0.4195, 0.8579], ["Zn", 0.5858, 0.1961, 0.9096], ["O", 0.3187, 0.2282, 0.8135], ["Zn", 0.998, 0.7326, 0.9085], ["Zn", 0.9175, 0.9131, 0.9315], ["O", 0.7859, 0.8977, 0.5117], ["O", 0.0251, 0.7979, 0.501], ["N", 0.0611, 0.9278, 0.9023], ["Zn", 0.9677, 0.3682, 0.5878], ["Zn", 0.9484, 0.9451, 0.7104], ["O", 0.4564, 0.0042, 0.4523], ["O", 0.3039, 0.9492, 0.7734], ["Hf", 0.743, 0.586, 0.5648], ["N", 0.7145, 0.547, 0.5102], ["O", 0.6075, 0.1791, 0.6734], ["O", 0.6101, 0.6043, 0.418], ["Hf", 0.5019, 0.7899, 0.56], ["O", 0.9724, 0.4289, 0.8219], ["O", 0.7903, 0.8479, 0.7211], ["Zn", 0.8518, 0.524, 0.7976], ["Zn", 0.4771, 0.6993, 0.8975], ["Zn", 0.2978, 0.0692, 0.6533], ["N", 0.466, 0.5286, 0.9007], ["Zn", 0.7275, 0.1363, 0.7108], ["Zn", 0.8937, 0.8569, 0.4693], ["O", 0.8139, 0.4202, 0.5899], ["Zn", 0.0563, 0.6454, 0.5824], ["O", 0.0791, 0.8726, 0.822], ["Hf", 0.2182, 0.8358, 0.8668], ["N", 0.7932, 0.17, 0.5358], ["Zn", 0.7951, 0.4934, 0.6411], ["Zn", 0.9528, 0.1223, 0.5539], ["Zn", 0.3246, 0.9843, 0.723], ["Zn", 0.0923, 0.325, 0.9316], ["O", 0.7382, 0.9712, 0.8395], ["O", 0.018, 0.243, 0.4933], ["Zn", 0.0516, 0.9101, 0.6164], ["O", 0.2456, 0.9709, 0.4831], ["Zn", 0.844, 0.2327, 0.488], ["Zn", 0.9075, 0.1813, 0.7785], ["N", 0.0157, 0.183, 0.9552], ["N", 0.1375, 0.5997, 0.6924], ["N", 0.7557, 0.2302, 0.9002], ["O", 0.7637, 0.6652, 0.6365], ["O", 0.5042, 0.998, 0.8167], ["N", 0.4092, 0.8896, 0.98], ["O", 0.7962, 0.3009, 0.4421], ["Zn", 0.8137, 0.3853, 0.9197], ["N", 0.3325, 0.1364, 0.7015], ["Zn", 0.4325, 0.269, 0.5699], ["N", 0.3533, 0.1614, 0.5375], ["Zn", 0.4412, 0.5237, 0.5857], ["Zn", 0.3521, 0.1193, 0.4837], ["O", 0.2288, 0.4654, 0.8626], ["O", 0.9574, 0.1426, 0.8336], ["Zn", 0.4925, 0.1683, 0.7163], ["O", 0.3484, 0.8061, 0.9032], ["O", 0.6836, 0.4927, 0.801], ["O", 0.2025, 0.217, 0.8995], ["O", 0.7437, 0.197, 0.8013], ["Zn", 0.829, 0.7305, 0.7559], ["Zn", 0.5269, 0.4405, 0.7129], ["O", 0.9063, 0.1784, 0.652], ["O", 0.5671, 0.9655, 0.5611], ["Zn", 0.4184, 0.8462, 0.7944], ["O", 0.4341, 0.6269, 0.5443], ["Zn", 0.0204, 0.0025, 0.8545], ["O", 0.0783, 0.4976, 0.6056], ["O", 0.9761, 0.3997, 0.8983], ["O", 0.5917, 0.7416, 0.854], ["Zn", 0.6752, 0.333, 0.7754], ["O", 0.2698, 0.001, 0.8598], ["Zn", 0.0352, 0.705, 0.8141], ["Hf", 0.5666, 0.6235, 0.809], ["O", 0.1562, 0.4913, 0.5263], ["Zn", 0.7521, 0.6905, 0.9384], ["Zn", 0.0038, 0.5882, 0.7212], ["Zn", 0.4451, 0.8484, 0.6504], ["O", 0.6283, 0.1331, 0.4198], ["O", 0.9012, 0.6675, 0.5641], ["Hf", 0.1619, 0.8708, 0.5286], ["Zn", 0.3102, 0.486, 0.9132], ["Zn", 0.2232, 0.2535, 0.7173], ["Zn", 0.2413, 0.3006, 0.8548], ["Zn", 0.8688, 0.8322, 0.5548], ["N", 0.7926, 0.7289, 0.4511], ["O", 0.9171, 0.9718, 0.5842], ["O", 0.1457, 0.0326, 0.6373], ["O", 0.5785, 0.7236, 0.9501], ["Zn", 0.2581, 0.5257, 0.7209], ["O", 0.5838, 0.7947, 0.6845], ["O", 0.475, 0.2553, 0.8699], ["Zn", 0.0631, 0.5101, 0.8639], ["O", 0.861, 0.7108, 0.8105], ["Zn", 0.0857, 0.0917, 0.4752], ["Zn", 0.6203, 0.8726, 0.7371], ["N", 0.5412, 0.7512, 0.7683], ["O", 0.6724, 0.7451, 0.5602], ["Zn", 0.5783, 0.0777, 0.627], ["N", 0.6398, 0.4726, 0.6731], ["Zn", 0.407, 0.0253, 0.5652], ["Zn", 0.7668, 0.4763, 0.7123], ["Hf", 0.9407, 0.2707, 0.6999], ["Zn", 0.4089, 0.9486, 0.929], ["Hf", 0.3994, 0.1053, 0.8458], ["O", 0.3106, 0.752, 0.8271], ["Zn", 0.4587, 0.7162, 0.72], ["O", 0.1114, 0.2989, 0.6767], ["N", 0.9922, 0.5233, 0.4585], ["O", 0.1253, 0.6129, 0.9792], ["O", 0.4829, 0.2585, 0.9531], ["Zn", 0.1813, 0.7611, 0.6976], ["N", 0.8617, 0.5703, 0.7445], ["O", 0.1192, 0.8003, 0.5802], ["Zn", 0.2814, 0.5822, 0.8179], ["O", 0.779, 0.3058, 0.7279], ["O", 0.3205, 0.2499, 0.4457], ["Zn", 0.8565, 0.1542, 0.9361], ["Zn", 0.6867, 0.7593, 0.4956], ["Zn", 0.0922, 0.471, 0.6588], ["O", 0.0747, 0.8521, 0.7295], ["O", 0.8921, 0.0982, 0.7265], ["Zn", 0.5846, 0.9172, 0.8616], ["Hf", 0.7553, 0.8183, 0.6632], ["Zn", 0.0901, 0.4197, 0.778], ["O", 0.6391, 0.1236, 0.9856], ["Zn", 0.5843, 0.6144, 0.6425], ["O", 0.6055, 0.5136, 0.5945], ["Zn", 0.3014, 0.5721, 0.5139], ["Zn", 0.4089, 0.392, 0.4444], ["O", 0.9591, 0.992, 0.4462], ["Zn", 0.7786, 0.1369, 0.8542], ["Zn", 0.702, 0.0264, 0.5362], ["N", 0.2352, 0.4037, 0.9533], ["O", 0.3452, 0.3936, 0.5929], ["Zn", 0.0621, 0.4001, 0.4909], ["O", 0.4149, 0.5602, 0.7097], ["O", 0.146, 0.6403, 0.4174], ["O", 0.5212, 0.79, 0.4984], ["N", 0.1305, 0.12, 0.4211], ["Zn", 0.1501, 0.8956, 0.7745], ["Zn", 0.3154, 0.2445, 0.9429], ["O", 0.9163, 0.4327, 0.6745], ["O", 0.9254, 0.8859, 0.6582], ["O", 0.3429, 0.8735, 0.5443], ["Zn", 0.387, 0.3602, 0.7829], ["O", 0.2761, 0.0676, 0.9559], ["O", 0.521, 0.3138, 0.749], ["Hf", 0.3733, 0.8488, 0.4749], ["Zn", 0.5549, 0.5309, 0.5033], ["Zn", 0.8523, 0.037, 0.6302], ["Zn", 0.8307, 0.5629, 0.4721], ["Zn", 0.1909, 0.169, 0.5499], ["Zn", 0.0792, 0.1867, 0.632], ["O", 0.3376, 0.8311, 0.6955], ["O", 0.8045, 0.9984, 0.9573], ["N", 0.7424, 0.5169, 0.9495], ["O", 0.8287, 0.7776, 0.8993], ["O", 0.5817, 0.2419, 0.5985], ["Zn", 0.9538, 0.2946, 0.8557], ["O", 0.4793, 0.7257, 0.6149], ["Zn", 0.7243, 0.2778, 0.5698], ["O", 0.6108, 0.0432, 0.7404], ["Zn", 0.6524, 0.0517, 0.7932], ["Zn", 0.189, 0.4004, 0.5727], ["O", 0.0225, 0.2829, 0.7522]]}, "structure_after_r2scan": {"lattice_angstrom": [[11.361, 0.0, 0.0], [0.0, 11.361, 0.0], [0.0, 0.0, 35.413]], "sites_fractional": [["Ge", 0.0178, 0.0312, 0.4017], ["Ge", 0.2371, 0.2261, 0.4032], ["Ge", 0.0238, 0.5402, 0.4099], ["Ge", 0.25, 0.7356, 0.3939], ["Ge", 0.5154, 0.0365, 0.4074], ["Ge", 0.7346, 0.2413, 0.4019], ["Ge", 0.5075, 0.5076, 0.3999], ["Ge", 0.7247, 0.721, 0.4055], ["Ge", 0.1249, 0.3829, 0.3666], ["Ge", 0.3782, 0.1273, 0.3601], ["Ge", 0.1228, 0.8793, 0.3622], ["Ge", 0.3809, 0.617, 0.356], ["Ge", 0.6263, 0.3783, 0.3601], ["Ge", 0.8719, 0.1287, 0.361], ["Ge", 0.6206, 0.8776, 0.3666], ["Ge", 0.8759, 0.6271, 0.3628], ["Ge", 0.0011, 0.2555, 0.3233], ["Ge", 0.2508, 0.9999, 0.3217], ["Ge", 0.9995, 0.7523, 0.322], ["Ge", 0.2466, 0.4952, 0.3208], ["Ge", 0.5021, 0.2526, 0.3207], ["Ge", 0.748, 0.9974, 0.3229], ["Ge", 0.5026, 0.7555, 0.3217], ["Ge", 0.7549, 0.5002, 0.3215], ["Ge", 0.125, 0.125, 0.2807], ["Ge", 0.375, 0.375, 0.2807], ["Ge", 0.125, 0.625, 0.2807], ["Ge", 0.375, 0.875, 0.2807], ["Ge", 0.625, 0.125, 0.2807], ["Ge", 0.875, 0.375, 0.2807], ["Ge", 0.625, 0.625, 0.2807], ["Ge", 0.875, 0.875, 0.2807], ["Ge", 0.0, 0.0, 0.2406], ["Ge", 0.25, 0.25, 0.2406], ["Ge", 0.0, 0.5, 0.2406], ["Ge", 0.25, 0.75, 0.2406], ["Ge", 0.5, 0.0, 0.2406], ["Ge", 0.75, 0.25, 0.2406], ["Ge", 0.5, 0.5, 0.2406], ["Ge", 0.75, 0.75, 0.2406], ["Ge", 0.125, 0.375, 0.2005], ["Ge", 0.375, 0.125, 0.2005], ["Ge", 0.125, 0.875, 0.2005], ["Ge", 0.375, 0.625, 0.2005], ["Ge", 0.625, 0.375, 0.2005], ["Ge", 0.875, 0.125, 0.2005], ["Ge", 0.625, 0.875, 0.2005], ["Ge", 0.875, 0.625, 0.2005], ["Ge", 0.0, 0.25, 0.1604], ["Ge", 0.25, 0.0, 0.1604], ["Ge", 0.0, 0.75, 0.1604], ["Ge", 0.25, 0.5, 0.1604], ["Ge", 0.5, 0.25, 0.1604], ["Ge", 0.75, 0.0, 0.1604], ["Ge", 0.5, 0.75, 0.1604], ["Ge", 0.75, 0.5, 0.1604], ["Ge", 0.125, 0.125, 0.1203], ["Ge", 0.375, 0.375, 0.1203], ["Ge", 0.125, 0.625, 0.1203], ["Ge", 0.375, 0.875, 0.1203], ["Ge", 0.625, 0.125, 0.1203], ["Ge", 0.875, 0.375, 0.1203], ["Ge", 0.625, 0.625, 0.1203], ["Ge", 0.875, 0.875, 0.1203], ["Ge", 0.0035, 0.9962, 0.0795], ["Ge", 0.2486, 0.2514, 0.0803], ["Ge", 0.9999, 0.4962, 0.0816], ["Ge", 0.2524, 0.7479, 0.0769], ["Ge", 0.5037, 0.997, 0.0804], ["Ge", 0.7463, 0.2534, 0.0814], ["Ge", 0.4949, 0.5045, 0.0778], ["Ge", 0.7516, 0.7486, 0.0797], ["Ge", 0.1153, 0.3681, 0.0405], ["Ge", 0.3779, 0.1268, 0.0426], ["Ge", 0.1286, 0.8769, 0.0357], ["Ge", 0.3712, 0.6203, 0.032], ["Ge", 0.6229, 0.3778, 0.0397], ["Ge", 0.8704, 0.1232, 0.0443], ["Ge", 0.6233, 0.8668, 0.0386], ["Ge", 0.8762, 0.6181, 0.0413], ["Ge", 0.9737, 0.2519, 0.0015], ["Ge", 0.2849, 0.9886, 0.0005], ["Ge", 0.018, 0.7203, 0.0016], ["Ge", 0.2135, 0.4995, 0.9966], ["Ge", 0.5184, 0.2301, 0.0015], ["Ge", 0.7301, 0.0213, 0.0043], ["Ge", 0.4868, 0.7723, 0.9939], ["Ge", 0.7685, 0.4792, 0.0002], ["Zn", 0.5824, 0.3429, 0.6454], ["O", 0.1082, 0.5992, 0.7905], ["O", 0.4116, 0.4622, 0.4974], ["O", 0.0788, 0.0497, 0.532], ["N", 0.4112, 0.5189, 0.8112], ["O", 0.6846, 0.9793, 0.6402], ["O", 0.4848, 0.0442, 0.8944], ["O", 0.351, 0.7965, 0.4255], ["Zn", 0.5682, 0.5146, 0.936], ["Zn", 0.7623, 0.8158, 0.8502], ["Zn", 0.0853, 0.6665, 0.4805], ["O", 0.24, 0.7413, 0.4952], ["O", 0.9319, 0.7603, 0.9616], ["O", 0.4049, 0.014, 0.6234], ["N", 0.0611, 0.2705, 0.5791], ["Zn", 0.1129, 0.0786, 0.9267], ["O", 0.0759, 0.6889, 0.8702], ["O", 0.8662, 0.3628, 0.9848], ["O", 0.2191, 0.3995, 0.7519], ["Zn", 0.4534, 0.4301, 0.8572], ["Zn", 0.5683, 0.2061, 0.9091], ["O", 0.2972, 0.2407, 0.8141], ["Zn", 0.9799, 0.7413, 0.9087], ["Zn", 0.9041, 0.9214, 0.933], ["O", 0.7718, 0.912, 0.5118], ["O", 0.0197, 0.8091, 0.5017], ["N", 0.0431, 0.938, 0.9024], ["Zn", 0.9527, 0.3926, 0.5855], ["Zn", 0.9339, 0.966, 0.7097], ["O", 0.4474, 0.0169, 0.4515], ["O", 0.2861, 0.9677, 0.7731], ["Hf", 0.7317, 0.6118, 0.5682], ["N", 0.7038, 0.589, 0.5117], ["O", 0.582, 0.192, 0.6726], ["O", 0.6139, 0.6128, 0.4166], ["Hf", 0.4946, 0.8141, 0.5608], ["O", 0.9468, 0.4429, 0.8233], ["O", 0.773, 0.8627, 0.7214], ["Zn", 0.8277, 0.5352, 0.7976], ["Zn", 0.4599, 0.7068, 0.8988], ["Zn", 0.2802, 0.0875, 0.6517], ["N", 0.4517, 0.5358, 0.9013], ["Zn", 0.7036, 0.1491, 0.7092], ["Zn", 0.8884, 0.8723, 0.4717], ["O", 0.7982, 0.4404, 0.5891], ["Zn", 0.0442, 0.6696, 0.5855], ["O", 0.0553, 0.8843, 0.8222], ["Hf", 0.1984, 0.845, 0.8667], ["N", 0.7826, 0.1902, 0.5354], ["Zn", 0.769, 0.5021, 0.6413], ["Zn", 0.9404, 0.1388, 0.5544], ["Zn", 0.2813, 0.9972, 0.7212], ["Zn", 0.0797, 0.3335, 0.9317], ["O", 0.7151, 0.9812, 0.8399], ["O", 0.0141, 0.2538, 0.4914], ["Zn", 0.035, 0.931, 0.6165], ["O", 0.2362, 0.9868, 0.483], ["Zn", 0.8393, 0.2452, 0.4877], ["Zn", 0.8807, 0.1944, 0.7782], ["N", 0.0016, 0.1907, 0.9549], ["N", 0.1077, 0.6196, 0.6934], ["N", 0.7392, 0.2386, 0.901], ["O", 0.751, 0.6773, 0.6388], ["O", 0.4822, 0.0121, 0.8167], ["N", 0.3962, 0.8947, 0.9802], ["O", 0.7946, 0.3095, 0.4409], ["Zn", 0.8003, 0.3914, 0.9219], ["N", 0.3072, 0.1505, 0.701], ["Zn", 0.4194, 0.3, 0.5672], ["N", 0.3402, 0.1838, 0.5372], ["Zn", 0.4245, 0.5636, 0.5902], ["Zn", 0.3422, 0.135, 0.4843], ["O", 0.2076, 0.4761, 0.8639], ["O", 0.9341, 0.1541, 0.8339], ["Zn", 0.4677, 0.1772, 0.7159], ["O", 0.3298, 0.8143, 0.9027], ["O", 0.659, 0.5033, 0.8016], ["O", 0.1921, 0.2245, 0.9003], ["O", 0.7191, 0.2087, 0.8019], ["Zn", 0.797, 0.7451, 0.758], ["Zn", 0.4968, 0.453, 0.7127], ["O", 0.8864, 0.1983, 0.6518], ["O", 0.556, 0.9924, 0.5635], ["Zn", 0.3971, 0.8602, 0.7924], ["O", 0.4332, 0.6488, 0.5429], ["Zn", 0.001, 0.0151, 0.8549], ["O", 0.0652, 0.5177, 0.6057], ["O", 0.9604, 0.4076, 0.8992], ["O", 0.5716, 0.7529, 0.8546], ["Zn", 0.6496, 0.3436, 0.7747], ["O", 0.2477, 0.0107, 0.8593], ["Zn", 0.0109, 0.7176, 0.8142], ["Hf", 0.5447, 0.6362, 0.8089], ["O", 0.1476, 0.5105, 0.5249], ["Zn", 0.7354, 0.6942, 0.9389], ["Zn", 0.9677, 0.603, 0.7189], ["Zn", 0.4219, 0.8609, 0.65], ["O", 0.6257, 0.1402, 0.419], ["O", 0.8902, 0.6906, 0.5672], ["Hf", 0.1513, 0.8865, 0.53], ["Zn", 0.2947, 0.4928, 0.9132], ["Zn", 0.2029, 0.2712, 0.7165], ["Zn", 0.2208, 0.3126, 0.8555], ["Zn", 0.8379, 0.8528, 0.559], ["N", 0.7907, 0.7463, 0.45], ["O", 0.8982, 0.9924, 0.585], ["O", 0.1276, 0.0587, 0.6344], ["O", 0.5631, 0.729, 0.9512], ["Zn", 0.2253, 0.5445, 0.7235], ["O", 0.5658, 0.7999, 0.6828], ["O", 0.458, 0.2658, 0.87], ["Zn", 0.0421, 0.521, 0.8644], ["O", 0.8369, 0.7231, 0.8119], ["Zn", 0.0822, 0.101, 0.4754], ["Zn", 0.5987, 0.8853, 0.7352], ["N", 0.5227, 0.7642, 0.7679], ["O", 0.6645, 0.7754, 0.5688], ["Zn", 0.562, 0.0903, 0.6246], ["N", 0.6117, 0.4861, 0.6735], ["Zn", 0.392, 0.0481, 0.5651], ["Zn", 0.7352, 0.4909, 0.7131], ["Hf", 0.917, 0.2889, 0.7001], ["Zn", 0.3923, 0.9549, 0.9292], ["Hf", 0.3767, 0.1172, 0.846], ["O", 0.2867, 0.7663, 0.8254], ["Zn", 0.4358, 0.7299, 0.7196], ["O", 0.0883, 0.3195, 0.6773], ["N", 0.9833, 0.5351, 0.4597], ["O", 0.1176, 0.6177, 0.9808], ["O", 0.4718, 0.2651, 0.9547], ["Zn", 0.1584, 0.7779, 0.6971], ["N", 0.8303, 0.5858, 0.745], ["O", 0.1122, 0.8215, 0.582], ["Zn", 0.2585, 0.5943, 0.8177], ["O", 0.7531, 0.3195, 0.7278], ["O", 0.3164, 0.2633, 0.4454], ["Zn", 0.8407, 0.1615, 0.9365], ["Zn", 0.6785, 0.771, 0.4936], ["Zn", 0.0692, 0.4902, 0.659], ["O", 0.0806, 0.9014, 0.7259], ["O", 0.8675, 0.1144, 0.726], ["Zn", 0.5602, 0.9293, 0.8607], ["Hf", 0.7423, 0.8328, 0.6639], ["Zn", 0.0631, 0.4339, 0.7783], ["O", 0.6304, 0.1306, 0.9879], ["Zn", 0.5695, 0.6358, 0.6451], ["O", 0.5922, 0.538, 0.5957], ["Zn", 0.2991, 0.5844, 0.5149], ["Zn", 0.4098, 0.4029, 0.4489], ["O", 0.9546, 0.0048, 0.4465], ["Zn", 0.7565, 0.1459, 0.8543], ["Zn", 0.6913, 0.0452, 0.5356], ["N", 0.2239, 0.4085, 0.9541], ["O", 0.3353, 0.4243, 0.5914], ["Zn", 0.0575, 0.4103, 0.4916], ["O", 0.3851, 0.5734, 0.7139], ["O", 0.1455, 0.6435, 0.4188], ["O", 0.5178, 0.8181, 0.5007], ["N", 0.1293, 0.1275, 0.42], ["Zn", 0.1312, 0.9165, 0.7769], ["Zn", 0.3033, 0.25, 0.9441], ["O", 0.8916, 0.4517, 0.6758], ["O", 0.9114, 0.8992, 0.6584], ["O", 0.3344, 0.8933, 0.5437], ["Zn", 0.3622, 0.3742, 0.7826], ["O", 0.2616, 0.0747, 0.9575], ["O", 0.4947, 0.3244, 0.749], ["Hf", 0.3651, 0.864, 0.4769], ["Zn", 0.5454, 0.5484, 0.509], ["Zn", 0.8343, 0.0552, 0.6312], ["Zn", 0.8246, 0.5829, 0.474], ["Zn", 0.1764, 0.1905, 0.5487], ["Zn", 0.0594, 0.2124, 0.6314], ["O", 0.3177, 0.8435, 0.6946], ["O", 0.7908, 0.0056, 0.9584], ["N", 0.7265, 0.5228, 0.9513], ["O", 0.8107, 0.784, 0.901], ["O", 0.5661, 0.2609, 0.5974], ["Zn", 0.9272, 0.3067, 0.8559], ["O", 0.4526, 0.7359, 0.6142], ["Zn", 0.7089, 0.2965, 0.5693], ["O", 0.5892, 0.0551, 0.7396], ["Zn", 0.6295, 0.0635, 0.7926], ["Zn", 0.1771, 0.4221, 0.5735], ["O", 0.9937, 0.2993, 0.7531]]}, "definitions": "The barrier for holes is the channel's valence edge less the insulator's, and that for electrons is the insulator's conduction edge less the channel's. By our own rule, the glass's valence edge passes over one filled level for every 20 anions, which in oxides usually puts it 0.2 to 0.7 eV under the highest, and with nitrogen can put it further. Its conduction edge passes over up to as many empty levels that are spread over fewer than ten atoms.", "run_times": ["r²SCAN and HSE06 on the channel's crystal in our DFT code (8 atoms): 44 s on 16 vCPUs (Intel Xeon).", "melt, quench and vibrations of the glass with PET-MAD, 6 runs (140 atoms): 2,527 to 3,465 s each on 4 vCPUs (AMD EPYC).", "r²SCAN relaxation of the glass in our DFT code, 6 runs (140 atoms): 494 to 1,724 s each on 16 vCPUs (AMD EPYC, Intel Xeon).", "levels of the glass in our DFT code, once with HSE06 and twice with dielectric-dependent PBE0, 6 runs (140 atoms): 813 to 2,065 s each on 16 vCPUs (AMD EPYC, Intel Xeon).", "melt and quench of the insulator on the channel with PET-MAD, 10 runs (273 atoms): 650 to 1,771 s each on 16 vCPUs (AMD EPYC, Intel Xeon).", "r²SCAN relaxation of the stack in our DFT code, 10 runs (273 atoms): 376 to 1,138 s each on 16 vCPUs (Intel Xeon)."]}